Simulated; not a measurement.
{"property": "segregation of a dopant, solute or vacancy to a planar fault", "host": "Ru", "host_structure": "hcp", "fault": "I2 stacking fault on (0 0 0 1)", "guest": "Ir on a site of Ru", "series": ["Guests on sites of Ru at the I2 stacking fault on (0 0 0 1) in hcp Ru"], "definition": "A segregation energy is that of the cell with the guest at a site, less that with it at the reference, 11.8 Å from the fault's middle. A negative one means that the fault binds the guest.", "method": "r²SCAN, with plane waves and PAW, in a fixed periodic cell of 144 sites, in which the faults lie 26 Å apart and the guest 9.4 Å from its images. The learned potential PET-MAD, which knows no charge, relaxed 15 starts, with the guest or its neighbours pushed off each site. r²SCAN relaxed every atom, from each ideal site, keeping each start's symmetry. The plane waves faded out smoothly about a cutoff of 570 eV, with Gaussian smearing of 0.2 eV, and energies are taken to zero width. It was relaxed on 4×4×1 k-points, and its energy is on 7×7×2. The DFT code's search for lower electronic states ran on each final structure, on the coarser mesh, and included magnetic ones. PBEsol and RPBE repeated the main sites as single points on r²SCAN's structures, at 360 and 360 eV. The structures were scaled by 0.996 for PBEsol and 1.011 for RPBE, which brings the pure host to that functional's own volume. There is no spin–orbit coupling, and no vibration or temperature. Neighbours are listed out to 3.22 Å, or to 1.22 times the nearest one's distance if that is more.", "known_errors": "No segregation energy has been checked directly. The changes that they imply in an intrinsic fault's energy missed their check against four measured alloys of Cu and Ag, with 5 to 10% of solute: all fell, as measured, but the median error was 75% (8 mJ/m²), and the three of Cu fell too far. Wider or longer cells, or denser k-meshes, moved the energies of ten substitutional solutes in nonmagnetic elemental metals by 0.005 eV (5%) on average, and at most by 0.02. Larger cells weren't tried in compounds. A search with three times the starts and no symmetry changed one of 13 cases drawn at random, none of them an interstitial, by over 0.01 eV. That was Ni in TiN, by 0.06, which can leave its site in several directions. A metal's expansion is an estimate, corrected by the finer mesh's stress and a guessed stiffness, and can differ by 0.05 Å from its relaxed structure's.", "segregation_energy_on_the_site_nearest_the_fault's_middle_eV": {"r2SCAN": -0.113, "PBEsol": -0.106, "RPBE": -0.098}, "agreement": "The methods agree on the sign. They span 0.015, or 14% of their mean size.", "sites": [{"height_ang": -1.11, "segregation_energy_eV": {"r2SCAN": -0.113, "PBEsol": -0.106, "RPBE": -0.098}, "r2SCAN": {"without_the_guest": {"stacking": "cubic", "neighbours_ang": "3 Ru at 2.643, 6 Ru at 2.704, 3 Ru at 2.720", "bader_charge_e": -0.01}, "neighbours_ang": "1 Ru at 2.655, 2 Ru at 2.665, 8 Ru at 2.715, 1 Ru at 2.732", "move_off_the_site_ang": 0.01, "bader_charge_e": -0.44, "segregation_on_the_coarser_mesh_eV": -0.114}}, {"height_ang": -3.25, "segregation_energy_eV": {"r2SCAN": -0.001, "PBEsol": -0.002, "RPBE": 0.0}, "r2SCAN": {"without_the_guest": {"stacking": "hexagonal", "neighbours_ang": "3 Ru at 2.627, 3 Ru at 2.643, 6 Ru at 2.704", "bader_charge_e": 0.01}, "neighbours_ang": "3 Ru at 2.642, 1 Ru at 2.650, 2 Ru at 2.661, 6 Ru at 2.709", "move_off_the_site_ang": 0.0, "bader_charge_e": -0.42, "segregation_on_the_coarser_mesh_eV": 0.0}}, {"height_ang": -5.36, "segregation_energy_eV": {"r2SCAN": 0.016}, "r2SCAN": {"without_the_guest": {"stacking": "hexagonal", "neighbours_ang": "3 Ru at 2.627, 3 Ru at 2.648, 6 Ru at 2.704", "bader_charge_e": 0.0}, "neighbours_ang": "3 Ru at 2.641, 3 Ru at 2.656, 6 Ru at 2.711", "move_off_the_site_ang": 0.01, "bader_charge_e": -0.43, "segregation_on_the_coarser_mesh_eV": 0.015}}, {"height_ang": -9.63, "segregation_energy_eV": {"r2SCAN": -0.007}, "r2SCAN": {"without_the_guest": {"stacking": "hexagonal", "neighbours_ang": "6 Ru at 2.643, 6 Ru at 2.704", "bader_charge_e": 0.0}, "neighbours_ang": "6 Ru at 2.654, 6 Ru at 2.710", "move_off_the_site_ang": 0.0, "bader_charge_e": -0.43, "segregation_on_the_coarser_mesh_eV": -0.008}}, {"height_ang": -11.76, "role": "the reference", "stands_at_eV": 0.0, "r2SCAN": {"without_the_guest": {"stacking": "hexagonal", "neighbours_ang": "6 Ru at 2.641, 6 Ru at 2.704", "bader_charge_e": 0.0}, "neighbours_ang": "2 Ru at 2.649, 4 Ru at 2.652, 6 Ru at 2.711", "move_off_the_site_ang": 0.0, "bader_charge_e": -0.43}}], "change_in_the_fault's_energy_for_each_percent_of_those_sites_mJ_per_m2": {"about": "It's an estimate for dilute guests spread at random, with no segregation. One part sums the energies on the 6 atomic planes of Ru nearest the fault, and is uncertain by about 1.1, from the reference alone. The other is from the fault's own stress, as each per cent changes the lattice by +0.017%, taken as alike along all axes.", "r2SCAN": -4.3, "its_parts": {"from_the_sites": -4.9, "from_the_lattice": 0.6}}, "relaxation_volume_at_the_reference_from_the_cell's_pressure_r2SCAN_ang3": 0.7, "clean_fault_r2SCAN": {"energy_mJ_per_m2": 661, "expansion_along_the_normal_ang": 0.08, "volume_for_each_site_ang3": 13.54}, "perfect_crystal_r2SCAN": {"space_group": "P6_3/mmc (194)", "unstrained_cell_to_which_the_indices_refer": {"a_ang": 2.704, "b_ang": 2.704, "c_ang": 4.263, "alpha": 90.0, "beta": 90.0, "gamma": 120.0}, "bulk_modulus_at_fixed_shape_and_sites_GPa": 338}, "structures_r2SCAN": {"about": "The atoms are those nearest the guest, in Å from it, with z along the fault's normal.", "cell_ang": [[8.113, -4.684, 0.0], [0.0, 9.368, 0.0], [-1.352, -0.781, 25.654]], "at_a_height_of_-1.11_ang": ["Ir 0.000 0.000 0.000", "Ru -1.345 -0.777 -2.153", "Ru 0.011 1.571 -2.152", "Ru 1.366 -0.777 -2.152", "Ru 1.356 2.351 -0.012", "Ru 2.714 -0.001 -0.012", "Ru 0.018 -1.554 2.225", "Ru -1.337 0.793 2.225", "Ru 1.357 -2.351 -0.012", "Ru -1.358 2.351 -0.012", "Ru -1.359 -2.351 -0.012", "Ru -2.716 -0.002 -0.012", "Ru 1.374 0.793 2.224", "Ru 0.011 -3.117 -2.147", "Ru -2.694 1.568 -2.147", "Ru 2.716 1.568 -2.147", "Ru -2.688 -1.552 2.219", "Ru 2.726 -1.552 2.218", "Ru 0.019 3.137 2.218", "Ru 0.009 0.005 -4.262", "Ru -1.346 -0.777 4.351", "Ru 0.007 1.566 4.351", "Ru 1.360 -0.777 4.351", "Ru -1.342 3.909 -2.146", "Ru 2.714 -3.117 -2.146", "Ru 4.067 -0.774 -2.146", "Ru 1.363 3.909 -2.146", "Ru -1.334 -3.891 2.219", "Ru -4.037 0.790 2.219", "Ru 4.056 2.341 -0.013"], "at_the_reference": ["Ir 0.000 0.000 0.000", "Ru 1.353 0.781 -2.138", "Ru 1.356 0.783 2.139", "Ru -0.001 -1.567 2.139", "Ru -0.005 -1.569 -2.138", "Ru -1.358 0.783 2.139", "Ru -1.362 0.781 -2.138", "Ru -1.355 -2.348 0.000", "Ru -2.710 0.001 0.000", "Ru 1.356 2.347 0.000", "Ru 2.711 0.001 0.000", "Ru 1.355 -2.348 0.000", "Ru -1.356 2.347 0.000", "Ru 2.702 -1.565 -2.131", "Ru -0.005 3.122 -2.131", "Ru 2.706 -1.563 2.132", "Ru -0.001 3.125 2.132", "Ru -2.707 -1.563 2.132", "Ru -2.711 -1.565 -2.131", "Ru -0.004 -0.002 -4.262", "Ru 0.002 0.001 4.268", "Ru 2.700 3.121 -2.130", "Ru 4.052 0.778 -2.130", "Ru -1.353 -3.904 2.131", "Ru 1.352 -3.904 2.131", "Ru 1.348 -3.907 -2.130", "Ru -4.058 0.780 2.131", "Ru -2.705 3.123 2.131", "Ru -2.709 3.121 -2.130", "Ru 4.056 2.342 0.001"]}, "run_times": ["r²SCAN relaxation of the perfect crystal, in the DFT code (2 atoms): 19 s on 8 vCPUs (AMD EPYC).", "r²SCAN relaxation of a fault, with single points of it and of the perfect crystal, in the DFT code (12 atoms): 246 s on 16 vCPUs (AMD EPYC).", "a search of a guest's sites and forms on the learned potential PET-MAD (144 atoms): 55 s on 16 vCPUs (AMD EPYC).", "r²SCAN runs of the wide cell without a guest, in the DFT code, 2 runs (144 atoms): 173 to 395 s each on 16 vCPUs (AMD EPYC).", "r²SCAN relaxation and single point of a guest at one site, in the DFT code, 5 runs (144 atoms): 1,789 to 2,107 s each on 32 vCPUs (AMD EPYC, Intel Xeon).", "PBEsol search for the perfect crystal's volume, in the DFT code (2 atoms): 7 s on 8 vCPUs (AMD EPYC).", "PBEsol single points on r²SCAN's structures, in the DFT code, 3 runs (144 atoms): 803 to 889 s each on 16 vCPUs (AMD EPYC).", "RPBE search for the perfect crystal's volume, in the DFT code (2 atoms): 9 s on 8 vCPUs (AMD EPYC).", "RPBE single points on r²SCAN's structures, in the DFT code, 3 runs (144 atoms): 798 to 955 s each on 16 vCPUs (AMD EPYC)."]}